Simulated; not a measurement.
{"formula": "Ba8HfTi7O24", "space_group": "I4mm", "property": "Bader charges", "method": {"name": "r²SCAN, with Bader's analysis of the density", "program": "our DFT code", "known_error": "In our tests on over 100 crystals, our DFT code's and VASP's mean charges of an element differed by 0.01 e in the median, and by about 0.3 e at most, in perchlorates, where our DFT code's match a calculation with all the electrons."}, "notes": ["Sites are numbered by element in the order of the structure's list, and are given only where an element's atoms differ by 0.05 e or more.", "A Bader charge is not an oxidation state: in a salt it's usually smaller, and in an alloy it also counts how the atoms share the space.", "Our own script averages the atoms' charges, and gives any maximum of the density on a bond between two like atoms of a non-metal or metalloid to those atoms.", "The values leave out spin–orbit coupling.", "The remaining notes are on the crystal's structure and ground state.", "The gap in r²SCAN is typically 20 to 30% too narrow, by our tests."], "structure": {"cell": {"a": 8.004, "c": 16.408}, "sites": [["Ba", "8c", 0.2456, 0.2456, 0], ["Ba", "8c", 0.2483, 0.2483, 0.2525], ["Hf", "2a", 0, 0, 0.6262], ["Ti", "2a", 0, 0, 0.1311], ["Ti", "2a", 0, 0, 0.3797], ["Ti", "2a", 0, 0, 0.877], ["Ti", "4b", 0, 0.5, 0.1319], ["Ti", "4b", 0, 0.5, 0.3809], ["O", "2a", 0, 0, 0.2435], ["O", "2a", 0, 0, 0.4927], ["O", "2a", 0, 0, 0.7496], ["O", "2a", 0, 0, 0.9913], ["O", "4b", 0, 0.5, 0.2432], ["O", "4b", 0, 0.5, 0.4914], ["O", "8d", 0.2488, 0, 0.3715], ["O", "8d", 0.2488, 0, 0.1221], ["O", "8d", 0.2513, 0, 0.8718], ["O", "8d", 0.2582, 0, 0.6202]], "relaxed_in": "r²SCAN", "starting_structure": "an ordered model of a disordered alloy, made by putting other elements into a structure from the Materials Project or the Crystallography Open Database and relaxing it with the learned potential PET-OMat"}, "values": {"mean_charges_e": {"Ba": 1.58, "Hf": 2.65, "Ti": 2.3, "O": -1.31}, "charges_of_unlike_sites_e": {"O1": -1.28, "O2": -1.3, "O3": -1.37, "O4": -1.3, "O5": -1.27, "O6": -1.25, "O7": -1.31, "O8": -1.31, "O9": -1.31, "O10": -1.35}, "mean_basin_volumes_Å3": {"Ba": 20.7, "Hf": 9.7, "Ti": 7.1, "O": 12.5}}, "ground_state": {"method": "r²SCAN", "program": "our DFT code", "energy_above_hull_meV_per_atom": 6, "magnetic_order": "none"}, "run_times": {"this_property": ["Our DFT code, r²SCAN single point with Bader charges (40 atoms, 75 k-points): 24 s on 16 vCPUs (AMD EPYC)."]}}